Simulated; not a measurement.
{"material": "amorphous SiO₂/largely crystalline HfO₂ with an oxide layer of 75% Yb and 25% Ba", "family": "dipole layers between amorphous silica and largely crystalline hafnia", "design": {"dopant": "Ba", "codopant": "Yb", "share": 75}, "added_cations_1e14_per_cm2": {"Ba": 1.81, "Yb": 5.44}, "method": "Learned potentials made this structure. NEP89 quenched the two films, and PET-MAD relaxed them, and then, with every mass set to 25 u, melted the middle of the stack at 5000 K, held it at 3200 K for 4.5 ps, cooled it to 1400 K in 9 ps and then to 100 K, and relaxed it. r²SCAN in VASP at 420 eV (PAW, Γ point, dipole correction) then relaxed it for up to 12 steps, towards 0.12 eV/Å. Atoms tagged 0 stayed where the potentials put them, and those tagged 2 moved as one body. A threshold shift is the vacuum step of a blank, which is the same stack with a layer of HfO₂, less this stack's. The learned potential is poor for open 4f shells, so it melted Lu in place of Yb, and only the DFT relaxation tells the two apart. There Yb is trivalent, with its 4f electrons held in the core, so their levels are left out of the gap. Our DFT code has no PAW file of Eu, Gd or Yb with 4f in the core, so VASP calculated these cells. The undoped ones are our DFT code's.", "check_against_measurements": "This method missed its check: for six elements, differences between mean shifts were 0.32 V off, where 0.25 was allowed and predicting no change gives 0.44. That supports a large change's direction, and not its size. The other quantities are unchecked. No measured shift was compared for Ba. No measured shift was compared for Yb.", "limits": "There is no silicon channel, gate metal or fixed charge, and the layer was put at the interface by hand. The potentials have no explicit long-range electrostatics. PET-MAD's energies favour large dipoles more than r²SCAN's do, so it probably exaggerates differences between layers. The slab's free faces can set its gap. The melt's height is fixed by an assumed volume for each oxide, which the added thickness mostly repeats.", "note": "This is one small glass. Its step scatters from glass to glass by 0.6 to 1.2 V, depending on the layer, so only the mean of many is a prediction. A state's shares are of its weight inside VASP's PAW spheres, and another division would give other shares.", "zero_of_the_shifts": "The blank only adds HfO₂ to HfO₂, which should shift nothing, yet its vacuum step lies 0.26 ± 0.05 V from that of the stack with no layer, for an unknown cause. So the zero of these shifts is unsure by about that much, and those from the blank were mostly more negative than the measured ones.", "threshold_shift_of_all_cells_V": {"mean": -0.688, "standard_error": 0.084, "cells": 128, "mean_from_the_stack_with_no_layer": -0.423}, "r2SCAN": {"vacuum_step_hafnia_less_silica_eV": 0.41, "slab_gap_eV": 3.502, "highest_filled_state_shares": {"O": 0.94, "Si": 0.0, "Hf": 0.06, "Yb": 0.0, "Ba": 0.0}, "lowest_empty_state_shares": {"O": 0.43, "Si": 0.19, "Hf": 0.04, "Yb": 0.32, "Ba": 0.01}, "threshold_shift_V": -1.792, "largest_force_left_eV_per_angstrom": 0.169, "dopants": {"Ba": {"effective_coordination_number": 5.43, "oxygen_bond_angstrom": 2.723, "share_of_its_oxygens_on_Si": 0.33, "share_of_its_oxygens_on_Hf": 0.58}, "Yb": {"effective_coordination_number": 4.76, "oxygen_bond_angstrom": 2.175, "share_of_its_oxygens_on_Si": 0.35, "share_of_its_oxygens_on_Hf": 0.65}}, "Si_O_Si_bridges": 45, "oxygens_on_one_Si": 7, "O_O_bonds": 0}, "structure_from_the_learned_potentials": {"cell_angstrom": [10.5, 10.5, 29.0], "elements": "O O O O O O O O Si O Si O O O Si O Si O O Si O Si O O Si Si Si O O O Si O O O Si O Si O O O Si O O O O O O O O Si Si Si Si O Si O O O O Si O O Si O Si O Si O O O Si Si Hf O O Hf Hf O O O O Hf O O O O O Hf O Hf O O O O Hf O O Hf O Hf O Hf O O O O O O Hf O O O O Hf Hf Hf O Hf O O Hf O O O Hf O Hf O O O Hf Hf O O Hf O Hf O O O Hf O Hf O Yb O O O Yb O O O Ba O Ba Yb O Yb O Yb Yb O O", "tags": "0010101011011011001010000001111001010101011010001010001011110011101010112121222212122121111211212112121222112222121121221121221221221121111212111111111111111111111", "positions_angstrom": [[5.346, 7.885, 5.369], [6.791, 5.822, 5.77], [7.927, 8.007, 11.669], [0.037, 2.566, 6.585], [6.231, 6.028, 11.651], [3.437, 4.273, 8.004], [9.444, 5.826, 13.005], [1.665, 0.792, 5.617], [3.659, 8.674, 11.285], [6.928, 1.803, 9.928], [1.586, 2.216, 6.379], [7.048, 4.806, 9.499], [10.402, 8.265, 10.929], [2.336, 8.826, 7.115], [8.174, 0.994, 9.28], [1.591, 3.253, 9.74], [7.77, 0.373, 6.218], [4.191, 5.452, 5.745], [5.578, 3.552, 11.381], [1.474, 7.513, 7.592], [3.092, 1.771, 13.278], [8.383, 5.905, 6.039], [7.542, 0.557, 7.813], [5.347, 9.317, 7.565], [9.937, 8.491, 5.829], [5.214, 8.133, 8.68], [2.143, 9.734, 5.754], [10.436, 3.341, 11.795], [5.133, 8.31, 11.996], [3.996, 8.583, 9.686], [9.045, 9.151, 11.15], [5.153, 6.782, 7.765], [8.458, 3.424, 7.904], [1.216, 1.185, 11.241], [2.932, 2.97, 8.819], [3.058, 10.021, 11.925], [5.375, 6.476, 6.168], [9.347, 0.053, 15.129], [8.534, 5.994, 7.664], [2.5, 7.567, 11.552], [9.028, 3.075, 6.406], [5.411, 0.95, 11.801], [9.55, 5.039, 9.968], [8.937, 9.77, 5.918], [0.313, 8.431, 14.696], [9.098, 7.178, 5.292], [3.725, 9.862, 5.313], [1.899, 6.135, 6.812], [8.502, 10.018, 9.926], [8.52, 4.809, 8.774], [6.416, 7.569, 11.256], [2.922, 4.879, 6.573], [5.168, 9.394, 5.937], [10.449, 7.977, 7.283], [0.398, 10.011, 14.947], [0.84, 8.941, 5.05], [6.447, 7.914, 9.684], [9.614, 1.8, 9.69], [9.113, 9.943, 12.529], [0.423, 2.404, 10.528], [6.382, 10.398, 5.504], [2.355, 1.893, 7.765], [1.125, 7.166, 10.735], [4.167, 2.281, 9.663], [5.473, 2.06, 10.667], [8.192, 1.866, 5.71], [2.104, 0.721, 12.535], [2.261, 3.598, 5.781], [1.544, 7.178, 9.17], [8.988, 4.465, 5.554], [9.724, 4.888, 11.666], [6.769, 4.602, 11.072], [3.922, 2.397, 23.525], [9.342, 5.095, 16.639], [2.633, 4.15, 23.895], [8.036, 9.32, 19.67], [1.257, 4.149, 22.425], [0.135, 9.399, 22.128], [7.914, 5.892, 21.934], [7.909, 9.394, 21.934], [9.089, 7.832, 18.962], [3.919, 9.397, 23.526], [9.762, 1.803, 17.196], [5.388, 5.898, 22.127], [5.073, 7.647, 23.946], [6.594, 3.781, 20.207], [2.661, 9.397, 21.942], [5.431, 0.734, 18.694], [5.267, 3.854, 16.404], [10.452, 3.47, 16.286], [4.342, 2.662, 18.682], [7.879, 7.646, 23.886], [6.741, 0.68, 20.267], [6.977, 2.266, 18.062], [1.256, 7.65, 22.427], [1.472, 7.731, 20.382], [2.628, 0.647, 23.897], [2.94, 9.286, 19.914], [1.763, 2.198, 18.072], [3.925, 5.897, 23.523], [9.306, 0.534, 19.407], [6.508, 4.149, 22.42], [3.972, 0.627, 20.116], [10.32, 7.65, 23.95], [5.075, 4.148, 23.948], [2.631, 7.65, 23.898], [4.537, 9.392, 18.436], [6.864, 5.919, 18.106], [9.168, 9.397, 23.518], [2.665, 5.901, 21.942], [0.137, 2.4, 22.129], [5.384, 9.399, 22.13], [4.241, 5.456, 18.723], [9.169, 2.398, 23.518], [5.209, 7.596, 14.713], [9.388, 5.855, 18.506], [5.071, 0.648, 23.95], [2.735, 2.3, 19.895], [7.878, 0.65, 23.883], [10.318, 0.648, 23.947], [2.386, 6.012, 19.766], [1.863, 9.49, 18.26], [7.88, 4.151, 23.896], [6.543, 8.001, 20.111], [6.501, 0.649, 22.418], [7.911, 2.406, 21.935], [0.571, 0.578, 18.297], [0.14, 5.9, 22.134], [10.322, 4.147, 23.949], [1.888, 4.102, 20.322], [1.254, 0.649, 22.425], [9.169, 5.896, 23.521], [1.418, 0.707, 20.228], [4.297, 9.395, 14.528], [6.503, 7.649, 22.417], [3.872, 7.508, 19.924], [5.806, 4.213, 18.331], [0.949, 0.281, 13.59], [6.981, 1.342, 14.529], [2.663, 2.395, 21.943], [5.366, 7.324, 18.586], [5.385, 2.399, 22.129], [8.123, 2.462, 19.822], [7.182, 7.417, 14.578], [8.841, 1.374, 13.505], [0.848, 5.843, 18.492], [4.677, 7.642, 16.616], [0.787, 5.753, 11.426], [4.981, 0.776, 13.844], [4.426, 0.898, 16.546], [7.091, 9.998, 17.914], [8.088, 4.136, 11.876], [7.212, 4.686, 14.78], [9.209, 4.02, 19.332], [2.57, 4.647, 13.248], [9.07, 7.752, 13.733], [9.403, 2.997, 14.719], [7.894, 0.927, 16.538], [1.789, 3.696, 15.597], [3.451, 2.799, 16.657], [3.366, 9.553, 16.585], [1.31, 0.048, 16.162], [4.48, 5.97, 14.07]]}, "structure_after_r2SCAN": {"cell_angstrom": [10.5, 10.5, 29.0], "elements": "O O O O O O O O Si O Si O O O Si O Si O O Si O Si O O Si Si Si O O O Si O O O Si O Si O O O Si O O O O O O O O Si Si Si Si O Si O O O O Si O O Si O Si O Si O O O Si Si Hf O O Hf Hf O O O O Hf O O O O O Hf O Hf O O O O Hf O O Hf O Hf O Hf O O O O O O Hf O O O O Hf Hf Hf O Hf O O Hf O O O Hf O Hf O O O Hf Hf O O Hf O Hf O O O Hf O Hf O Yb O O O Yb O O O Ba O Ba Yb O Yb O Yb Yb O O", "tags": "0010101011011011001010000001111001010101011010001010001011110011101010112121222212122121111211212112121222112222121121221121221221221121111212111111111111111111111", "positions_angstrom": [[5.346, 7.885, 5.369], [6.791, 5.822, 5.77], [7.957, 8.07, 11.631], [0.037, 2.566, 6.585], [6.37, 6.01, 11.639], [3.437, 4.273, 8.004], [9.408, 5.864, 12.894], [1.665, 0.792, 5.617], [3.69, 8.638, 11.273], [6.957, 1.801, 9.916], [1.586, 2.216, 6.379], [7.054, 4.78, 9.494], [10.432, 8.234, 10.941], [2.336, 8.826, 7.115], [8.198, 0.99, 9.268], [1.572, 3.328, 9.672], [7.77, 0.373, 6.218], [4.191, 5.452, 5.745], [5.599, 3.527, 11.366], [1.474, 7.513, 7.592], [3.203, 1.786, 13.169], [8.383, 5.905, 6.039], [7.542, 0.557, 7.813], [5.347, 9.317, 7.565], [9.937, 8.491, 5.829], [5.214, 8.133, 8.68], [2.143, 9.734, 5.754], [10.467, 3.302, 11.764], [5.168, 8.245, 11.959], [3.998, 8.557, 9.67], [9.096, 9.172, 11.086], [5.153, 6.782, 7.765], [8.458, 3.424, 7.904], [1.371, 1.231, 11.084], [2.932, 2.97, 8.819], [3.068, 9.993, 11.832], [5.375, 6.476, 6.168], [9.445, 0.089, 14.956], [8.534, 5.994, 7.664], [2.543, 7.513, 11.542], [9.028, 3.075, 6.406], [5.42, 0.892, 11.737], [9.567, 5.026, 9.949], [8.937, 9.77, 5.918], [0.441, 8.491, 14.511], [9.098, 7.178, 5.292], [3.725, 9.862, 5.313], [1.899, 6.135, 6.812], [8.571, 9.989, 9.818], [8.52, 4.809, 8.774], [6.478, 7.55, 11.225], [2.922, 4.879, 6.573], [5.168, 9.394, 5.937], [10.449, 7.977, 7.283], [0.489, 10.074, 14.76], [0.84, 8.941, 5.05], [6.467, 7.898, 9.654], [9.641, 1.795, 9.668], [9.172, 10.038, 12.405], [0.463, 2.412, 10.469], [6.382, 10.398, 5.504], [2.355, 1.893, 7.765], [1.154, 7.138, 10.74], [4.166, 2.289, 9.658], [5.485, 2.034, 10.649], [8.192, 1.866, 5.71], [2.208, 0.758, 12.413], [2.261, 3.598, 5.781], [1.544, 7.174, 9.165], [8.988, 4.465, 5.554], [9.758, 4.863, 11.638], [6.815, 4.554, 11.074], [4.075, 2.435, 23.211], [9.482, 5.22, 16.386], [2.786, 4.188, 23.581], [8.158, 9.371, 19.381], [1.409, 4.186, 22.111], [0.287, 9.437, 21.814], [8.067, 5.93, 21.62], [8.061, 9.432, 21.62], [9.213, 7.907, 18.63], [4.071, 9.435, 23.212], [9.885, 1.881, 17.017], [5.54, 5.936, 21.813], [5.226, 7.685, 23.632], [6.745, 3.83, 19.919], [2.813, 9.435, 21.628], [5.556, 0.774, 18.433], [5.373, 3.867, 16.16], [10.609, 3.571, 16.195], [4.467, 2.684, 18.398], [8.031, 7.684, 23.572], [6.868, 0.725, 19.973], [7.089, 2.326, 17.806], [1.408, 7.688, 22.113], [1.622, 7.762, 20.072], [2.78, 0.685, 23.582], [3.081, 9.311, 19.627], [1.88, 2.257, 17.791], [4.077, 5.935, 23.209], [9.423, 0.558, 19.132], [6.66, 4.186, 22.106], [4.089, 0.664, 19.819], [10.472, 7.688, 23.636], [5.227, 4.185, 23.633], [2.783, 7.688, 23.584], [4.669, 9.445, 18.148], [6.944, 5.939, 17.783], [9.32, 9.435, 23.204], [2.817, 5.939, 21.627], [0.289, 2.437, 21.815], [5.536, 9.437, 21.816], [4.351, 5.476, 18.46], [9.322, 2.436, 23.204], [5.276, 7.6, 14.506], [9.538, 5.935, 18.244], [5.223, 0.686, 23.635], [2.864, 2.34, 19.607], [8.03, 0.688, 23.569], [10.47, 0.686, 23.633], [2.528, 6.041, 19.483], [1.98, 9.536, 18.004], [8.033, 4.188, 23.582], [6.678, 8.044, 19.793], [6.653, 0.687, 22.103], [8.064, 2.444, 21.62], [0.696, 0.628, 18.051], [0.292, 5.938, 21.82], [10.474, 4.184, 23.635], [2.026, 4.137, 20.015], [1.406, 0.686, 22.111], [9.321, 5.934, 23.206], [1.542, 0.77, 19.938], [4.378, 9.403, 14.326], [6.656, 7.687, 22.103], [4.005, 7.543, 19.625], [5.909, 4.243, 18.083], [0.983, 0.39, 13.408], [7.132, 1.427, 14.333], [2.815, 2.433, 21.629], [5.48, 7.35, 18.306], [5.537, 2.437, 21.815], [8.264, 2.513, 19.535], [7.241, 7.487, 14.446], [9.007, 1.518, 13.338], [0.985, 5.864, 18.192], [4.714, 7.64, 16.384], [0.819, 5.708, 11.395], [5.098, 0.818, 13.846], [4.53, 0.938, 16.177], [7.2, 10.055, 17.641], [8.142, 4.035, 11.841], [7.358, 4.738, 14.729], [9.34, 4.065, 19.002], [2.714, 4.628, 13.091], [9.14, 7.806, 13.65], [9.545, 3.056, 14.642], [8.039, 1.019, 16.324], [1.889, 3.792, 15.389], [3.552, 2.837, 16.387], [3.459, 9.566, 16.348], [1.432, 0.123, 15.942], [4.596, 5.958, 13.886]]}, "run_times": ["melt and quench of 2 cells with the learned potential PET-MAD, 64 runs (163 atoms): 3,443 to 9,035 s each on 4 vCPUs (AMD EPYC, Intel Xeon).", "r²SCAN relaxation in VASP, 128 runs (163 atoms): 1,469 to 5,126 s each on 16 vCPUs (AMD EPYC, Intel Xeon).", "HSE06 single point in VASP, 4 runs (163 atoms): 1,320 to 2,649 s each on 16 vCPUs (AMD EPYC, Intel Xeon)."]}